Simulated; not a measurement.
{"formula": "C14H11NO2", "space_group": "P-1", "property": "refractive index and optical absorption", "method": {"name": "r²SCAN+rVV10 by independent particles, moved to HSE06's gap, without excitons, local fields, phonons or spin–orbit coupling", "program": "dft", "known_error": "In our tests on three crystals of molecules or rare-gas atoms the refractive index was 6 to 9% too high, partly because their relaxed cells are denser than the measured ones."}, "notes": ["Local fields, which are strong in a molecule or a molecular ion, would lower the index most along its bonds, and can halve the birefringence, though they hardly changed a carbonate's.", "The onsets rest on HSE06's gap, which is too narrow in such crystals, and leave out excitons, which lower a real edge and so take back much of that error, or reverse it. In our two tests, that gap lay 0.3 and 0.4 eV above the measured edge of absorption.", "Coordinates of k are in the reciprocal axes of the conventional cell.", "The remaining notes are on the crystal's structure and ground state.", "In a crystal of molecules, the gap in r²SCAN+rVV10 was typically 35 to 45% narrower than by G₀W₀ in our tests."], "structure": {"cell": {"a": 5.248, "b": 9.162, "c": 10.655, "alpha": 74.97, "beta": 84.68, "gamma": 82.46}, "sites": [["C", "2i", 0.0103, 0.1499, 0.0748], ["C", "2i", 0.037, 0.7088, 0.8773], ["C", "2i", 0.0735, 0.3495, 0.708], ["C", "2i", 0.0885, 0.8031, 0.4577], ["C", "2i", 0.0986, 0.4605, 0.7776], ["C", "2i", 0.1012, 0.424, 0.2585], ["C", "2i", 0.1291, 0.1377, 0.6132], ["C", "2i", 0.1367, 0.2943, 0.2106], ["C", "2i", 0.1436, 0.5936, 0.3649], ["C", "2i", 0.212, 0.2122, 0.6974], ["C", "2i", 0.231, 0.6667, 0.4477], ["C", "2i", 0.2729, 0.0758, 0.1283], ["C", "2i", 0.2778, 0.4679, 0.8673], ["C", "2i", 0.3199, 0.1514, 0.2374], ["H", "2i", 0.0117, 0.1753, 0.9686], ["H", "2i", 0.1432, 0.9231, 0.8866], ["H", "2i", 0.1472, 0.8627, 0.5238], ["H", "2i", 0.2371, 0.0321, 0.602], ["H", "2i", 0.2761, 0.9527, 0.1634], ["H", "2i", 0.2749, 0.0793, 0.3343], ["H", "2i", 0.3529, 0.6073, 0.9834], ["H", "2i", 0.3815, 0.1679, 0.7517], ["H", "2i", 0.3986, 0.6212, 0.5033], ["H", "2i", 0.4223, 0.1006, 0.05], ["H", "2i", 0.5199, 0.1739, 0.2352], ["O", "2i", 0.25, 0.4551, 0.3443], ["O", "2i", 0.462, 0.3693, 0.9047], ["N", "2i", 0.2314, 0.5975, 0.9142]], "relaxed_in": "r²SCAN+rVV10", "starting_structure": "a measured one from the Crystallography Open Database"}, "values": {"refractive_index_at_long_wavelengths": 1.88, "electronic_permittivity": 3.55, "refractive_index_at_589_nm": 1.97, "refractive_index_at_589_nm_by_polarisation": {"at 53° from a": 1.54, "at 39° from a": 2.04, "at 31° from b": 2.25}, "birefringence_at_long_wavelengths": 0.577, "birefringence_at_589_nm": 0.709, "abbe_number": 12, "onset_of_direct_absorption_at_1_per_μm_eV": 3.51, "onset_above_band_gap_eV": 0.08, "onset_of_direct_absorption_at_10_per_μm_eV": 3.63, "direct_absorption_at_589_nm_per_μm": 0, "efficiency_of_an_ideal_solar_cell_0.5_μm_thick_by_direct_absorption_percent": 1.2}, "ground_state": {"method": "r²SCAN+rVV10", "program": "dft", "energy_above_hull_meV_per_atom": 167, "magnetic_order": "none"}, "notes_on_the_results": {"notes": ["Every transition is moved up by 0.65 eV, which makes the least direct gap 3.50 eV, as in HSE06. The band gap in HSE06 is 3.43 eV, and without phonons nothing is absorbed between the two.", "The transition across r²SCAN+rVV10's least direct gap, at the zone-boundary point k = (0.5, 0.5, 0.5), is forbidden or nearly so: its Kane energy 2|p|²/m is under 0.01 eV. The first transition at that point whose mean Kane energy is 1 eV or more lies 0.05 eV higher.", "Some polarisation reaches 1 per μm at 3.50 eV, and at 4.55 eV all of them do, a spread of 1.05 eV. The first polarisation lies at 23° from b and the last at 50° from c, 87° apart.", "Up to 10 eV, the mean ε₂, smoothed by 0.1 eV, has peaks of 4.4 at 3.9 eV, 3.3 at 4.7 eV, 3.0 at 5.8 eV and 2.1 at 7.0 eV.", "The remaining notes are on the crystal's structure and ground state.", "Its volume ends 7% smaller than in the measured structure from which it began. The calculation leaves out thermal and zero-point expansion."]}, "run_times": {"this_property": ["HSE06 single point with band energies (56 atoms, 24 k-points, bands at 4 k-points): 41 s on 32 vCPUs (Intel Xeon).", "r²SCAN+rVV10 single point with independent-particle optics (56 atoms, 36 k-points, 18-point k-mesh for the optics, 210 bands, k·p interpolation between the k-points): 38 s on 16 vCPUs (Intel Xeon).", "r²SCAN+rVV10 single point with independent-particle optics (56 atoms, 36 k-points, 1 k-point for the optics, 76 empty bands): 36 s on 16 vCPUs (Intel Xeon).", "Together these used 42 vCPU-minutes."]}}